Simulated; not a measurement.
{"formula": "Na2Er2B2TeO10", "space_group": "P2_1/c", "property": "lattice thermal conductivity", "of": {"temperature_K": 600}, "method": {"name": "the phonons' Boltzmann equation with three-phonon, four-phonon and isotope scattering, and wave-like tunnelling between branches, on forces from r²SCAN", "program": "Our DFT code, phono3py 4.13 and FourPhonon 1.3, with our own scripts for the force constants", "known_error": "In our test of r²SCAN near 300 K on 7 crystals with such strongly damped phonons, it was typically a factor of 1.4 from the measured value, and mostly too low."}, "notes": ["The conductivity is a mean over directions, for the perfect lattice as it is at 0 K, whether or not that survives to this temperature.", "The force constants were fitted to the forces in 70 randomly displaced supercells, with Born charges found by perturbation theory in our DFT code with r²SCAN.", "The strongest bonds set the cubic forces' share, which says little of a loosely held atom.", "The carriers' medians are weighted by the heat that each mode carries, and that of the free path needn't be the product of the other two. These medians follow whichever modes still carry the heat, so more scattering can raise them.", "Branches are counted from the lowest at each wavevector.", "The phonons' mesh has 175 wavevectors, and a listed mode's share of the heat is that of all its equivalent wavevectors together. The modes nearest Γ also stand for the longer waves that the mesh misses, so their shares, and those of the lowest frequencies, depend on the mesh. The four-phonon rates are sampled at random, so the lifetime and share of a mode that is scattered mostly that way can be far off.", "Tunnelling between branches is in the conductivity, and is left out of the shares of the heat and of the medians.", "The 4f levels of Er, which scatter phonons and hold heat in a real crystal, are left out.", "Wavevectors q are in the reciprocal axes of the conventional cell.", "Our tests of these vibrations against measurement had no crystal with a partly filled 4f shell in the core.", "The values leave out spin–orbit coupling.", "The remaining notes are on the crystal's structure and ground state.", "Er is calculated as trivalent, with its 4f electrons held in the core, so their moment and levels are left out. Its PAW file is pslibrary's, regenerated with an added f projector that was set by agreement with VASP.", "The gap in r²SCAN is usually too narrow, but the 4f levels that are left out, above all Pr's and Tb's, can really lie inside a wide gap, and make the real one narrower still.", "The ground state's values with spin–orbit coupling are our DFT code's without it, plus the changes that VASP finds in r²SCAN, since our DFT code can't add it with our PAW files that hold 4f electrons in the core."], "caution": "Some of these results are doubtful; see the notes after them.", "values": {"conductivity_W_per_m_K": 1.9, "conductivity_by_axis_W_per_m_K": {"a": 1.6, "b": 2.0, "c": 2.3}, "principal_conductivities_W_per_m_K": [1.5, 2.0, 2.4], "isotopically_pure_conductivity_W_per_m_K": 2.0, "conductivity_in_100_nm_grains_W_per_m_K": 1.6, "conductivity_by_axis_within_one_100_nm_grain_W_per_m_K": {"a": 1.4, "b": 1.6, "c": 2.0}, "frequency_below_which_heat_is_carried_in_100_nm_grains_cm-1": {"50%": 62, "90%": 409}, "percent_of_heat_by_the_lowest_three_branches_in_100_nm_grains": 70, "lattice_thermal_diffusivity_mm2_per_s": 0.62, "isochoric_heat_capacity_MJ_per_m3_K": 3.1, "heat_carriers": {"median_free_path_nm": 15, "median_speed_km_per_s": 2.7, "median_lifetime_ps": 4.2, "percent_of_heat_capacity_that_carries_half_the_heat": 0.49}, "frequency_below_which_heat_is_carried_cm-1": {"50%": 57, "90%": 272}, "percent_of_heat_by_frequency_cm-1": {"0 to 100": 83, "100 to 200": 7, "200 to 300": 1, "300 to 400": 1, "400 to 500": 3, "500 to 600": 0, "600 to 700": 3, "over 700": 2}, "percent_of_heat_by_branch": {"1": 28, "2": 25, "3": 23, "4": 4, "5": 3, "6": 1, "7 to 102": 17}, "modes_that_carry_the_most_heat": [{"branch": 3, "at": "q = (0, 1/5, 0)", "equivalent_wavevectors": 2, "frequency_cm-1": 39, "speed_km_per_s": 5.5, "lifetime_ps": 14, "percent_of_heat": 5.0}, {"branch": 1, "at": "q = (0, 1/5, 0)", "equivalent_wavevectors": 2, "frequency_cm-1": 19, "speed_km_per_s": 2.8, "lifetime_ps": 44, "percent_of_heat": 3.9}, {"branch": 3, "at": "q = (0, 0, 1/5)", "equivalent_wavevectors": 2, "frequency_cm-1": 62, "speed_km_per_s": 5.8, "lifetime_ps": 5.5, "percent_of_heat": 3.5}, {"branch": 3, "at": "q = (1/7, 0, −1/5)", "equivalent_wavevectors": 2, "frequency_cm-1": 69, "speed_km_per_s": 5.9, "lifetime_ps": 5.5, "percent_of_heat": 3.2}, {"branch": 2, "at": "q = (1/7, 0, 0)", "equivalent_wavevectors": 2, "frequency_cm-1": 24, "speed_km_per_s": 2.8, "lifetime_ps": 22, "percent_of_heat": 2.5}, {"branch": 2, "at": "q = (0, 1/5, 1/5)", "equivalent_wavevectors": 4, "frequency_cm-1": 43, "speed_km_per_s": 3.3, "lifetime_ps": 7.9, "percent_of_heat": 2.5}, {"branch": 1, "at": "q = (1/7, 1/5, 0)", "equivalent_wavevectors": 4, "frequency_cm-1": 26, "speed_km_per_s": 2.5, "lifetime_ps": 16, "percent_of_heat": 2.4}, {"branch": 2, "at": "q = (0, 1/5, 0)", "equivalent_wavevectors": 2, "frequency_cm-1": 21, "speed_km_per_s": 3.0, "lifetime_ps": 22, "percent_of_heat": 2.2}], "heat_capacity_weighted_anharmonic_linewidth_percent_of_frequency": 5.3, "cubic_forces_at_classical_thermal_displacements_percent_of_harmonic": 20, "four_phonon_percent_of_heat_carrying_phonons_scattering": 16, "tunnelling_percent_of_conductivity": 26}, "structure": {"cell": {"a": 6.267, "b": 9.862, "c": 6.685, "beta": 103.7}, "sites": [["Na", "4e", 0.414, 0.1106, 0.8308], ["Er", "4e", 0.1263, 0.6667, 0.0225], ["B", "4e", 0.3372, 0.0998, 0.372], ["Te", "2a", 0, 0, 0], ["O", "4e", 0.006, 0.1508, 0.8219], ["O", "4e", 0.1609, 0.6167, 0.3628], ["O", "4e", 0.1975, 0.0609, 0.4905], ["O", "4e", 0.2915, 0.0615, 0.1622], ["O", "4e", 0.4794, 0.6726, 0.0542]], "relaxed_in": "r²SCAN", "starting_structure": "a measured one from the Crystallography Open Database"}, "ground_state": {"method": "r²SCAN", "program": "our DFT code", "energy_above_hull_meV_per_atom": 0, "magnetic_order_without_4f_moments": "none"}, "notes_on_the_results": {"notes": ["The direction of the lowest principal value lies 7° from the normal to b and c.", "The conductivity would be 16% higher without four-phonon scattering, and unchanged in the relaxation-time approximation.", "Our own correction for the longest sound waves, which phono3py's mesh samples poorly, gives 14% of the conductivity.", "The grains' walls are taken to scatter every phonon. The conductivity in grains includes 0.50 W/(m K) of tunnelling, which was calculated again with the walls' scattering added to the modes' widths. The values by axis within one grain include tunnelling.", "Tunnelling isn't calculated again for the mean values without four-phonon scattering and with one isotope of each element, but is held at 0.50 W/(m K).", "By the fitted force constants, the lowest optical mode at Γ is 71 cm⁻¹, with 39% of its kinetic energy on Er, 36% on Na and 14% on O; and the lowest mode of the waves that double the cell, at q = (1/2, 0, 0), is 44 cm⁻¹, moving the atoms mostly along c, with 54% of its kinetic energy on Er, 20% on O and 19% on Te. A mode can be low because its atoms are heavy, so these shares needn't show which atom is held most loosely.", "At 600 K its phonons are strongly damped. Heat then also shifts their frequencies, which is left out, and can change the value by a third or more.", "A separate calculation of its harmonic spectrum, by frozen waves, found no imaginary mode at its own wavevectors."]}, "run_times": {"this_property": ["Drawing of randomly displaced supercells: 5 s on 4 vCPUs (AMD EPYC).", "Our DFT code, r²SCAN single point, 74 runs: from 5 s (102 atoms, 2 k-points) to 91 s (170 atoms, 6 k-points) on 16 vCPUs, summing to 30 min.", "Our DFT code, r²SCAN DFPT permittivity and Born charges with their ground state (34 atoms, 24 k-points, 32-point k-mesh for the field's response in a reduced basis): 6.9 min on 16 vCPUs (Intel Xeon).", "phono3py and FourPhonon, phonon Boltzmann transport with three-phonon scattering and randomly sampled four-phonon processes, after a fit of force constants to given forces (34 atoms, 175 three-phonon q-points): 23 min on 16 vCPUs (AMD EPYC).", "Together these used 16 vCPU-hours."]}}